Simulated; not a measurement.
{"material": "amorphous La₂Si₂O₇ on SiGe", "family": "amorphous insulators on silicon, germanium and other cubic channels", "design": {"channel": "SiGe", "host": "Si", "guest": "La", "share": 0.5, "nitrogen": 0}, "what": "one periodic stack of amorphous La₂Si₂O₇ and SiGe(001), with two interfaces", "formula": "La22Ge44O93Si66", "method": "A stack is periodic, with two abrupt interfaces on SiGe(001), and has no native oxide, interlayer, hydrogen or fixed charge. The insulator has just enough extra anions to take the electrons of the faces' cut bonds. The channel is an unstrained, ordered cell of eight atoms, and not a random alloy. The insulator was melted and quenched between the faces by the learned potential PET-MAD, with every mass set to 25 u, under restraints that keep the channel whole, its back bonds free of anions, the anions apart and the film unpolarised. Then r²SCAN relaxed it for up to about eight steps at one k-point, with the channel's inner planes held, and lined up the two sides by the potentials at their atoms. The insulator's edges are medians over 6 cells of the glass alone, which PET-MAD quenched and r²SCAN relaxed. They are from PBE0 with 1/ε∞ of exact exchange, in one snapshot of PET-MAD's zero-point and 300 K vibrations. The channel's edges are HSE06's at r²SCAN's lattice, with the valence edge raised as spin–orbit coupling raises r²SCAN's. The code is our DFT code, but for the channel's lattice and spin–orbit shift and the glass's ε∞, which are VASP's.", "check_against_measurements": {"summary": "This method failed its check, against internal photoemission from one group on 12 channels and photoemission from seven groups on silicon. Between channels, a change in the insulator's conduction edge over the channel's valence edge was 0.68 eV off (root mean square), where 0.5 was allowed and predicting no change gives 0.70. A change of insulator was 0.69 eV off for electrons, against 0.64, and 0.87 for holes, against 0.92. Without silica, both were about twice as far off as predicting no change. Against internal photoemission, the conduction edges of insulators other than silica lay 0.5 eV too low on silicon, on average, and 0.5 eV too high on germanium. Barriers for holes were 0.7 eV too high on average, and Al₂O₃'s and HfO₂'s on silicon 0.9 to 2.3 eV too high. Nine of the alloy channels weren't compared, SiGe among them. The channel's gap, which the barrier for electrons subtracts, is unchecked, as are the density, the permittivity and the bonds.", "properties": {}}, "caveats": ["The potential feels no long-range field, and it sets where the ions near the interface end up, and so the interface's dipole. Melting eight pairs again in r²SCAN moved their mean barriers by up to 0.7 eV, and the standard errors leave that out.", "A stack has a gap if r²SCAN gives it over 0.3 eV at its one k-point. The others are averaged in, and the mean is unsound if they are the majority.", "By our own rule, a cell is partly crystallised if its cations' strongest Bragg peak is over half a perfect crystal's. Glassy ones have 0.15 to 0.4 of it, and some lie between.", "The hybrid's gaps of these glasses can miss those of real films by about 2 eV either way. Silica's is 9.9 eV against a measured 8.9 (Afanas'ev and Stesmans, 2000)."], "this_stack": {"electron_barrier_ev": 2.489, "hole_barrier_ev": 3.386, "r2scan_gap_at_one_k_point_ev": 0.1}, "mean_of_all_stacks": {"electron_barrier_ev": 2.935, "hole_barrier_ev": 2.938, "percent_with_a_gap": 80.0}, "partly_crystallised": false, "strongest_bragg_peak_of_the_cations": 0.175, "mean_atom_of_the_channel_faces": {"bonds_to_insulator_anions": 2.062, "bonds_to_insulator_cations": 0.0, "bonds_along_the_face": 0.125, "share_with_under_four_bonds": 0.062}, "largest_force_left_ev_angstrom": 0.18, "quench_ps": 13.8, "structure_from_learned_potential": {"lattice_angstrom": [[11.106, 0.0, 0.0], [0.0, 11.106, 0.0], [0.0, 0.0, 32.935]], "sites_fractional": [["Si", 0.037, 0.0414, 0.413], ["Ge", 0.1927, 0.2034, 0.4175], ["Si", 0.0026, 0.4928, 0.4357], ["Ge", 0.2808, 0.7612, 0.4167], ["Si", 0.4784, 0.978, 0.4265], ["Ge", 0.7978, 0.2767, 0.4232], ["Si", 0.5404, 0.4976, 0.4441], ["Ge", 0.7282, 0.7164, 0.4163], ["Si", 0.1157, 0.376, 0.3786], ["Ge", 0.3771, 0.1256, 0.3837], ["Si", 0.1252, 0.8744, 0.3806], ["Ge", 0.3953, 0.6179, 0.3749], ["Si", 0.6222, 0.3824, 0.3872], ["Ge", 0.8863, 0.134, 0.3738], ["Si", 0.6192, 0.8772, 0.3813], ["Ge", 0.8911, 0.607, 0.3794], ["Si", 0.008, 0.2567, 0.3335], ["Ge", 0.2504, 0.0012, 0.3381], ["Si", 0.0024, 0.7496, 0.3384], ["Ge", 0.2479, 0.4989, 0.3378], ["Si", 0.5053, 0.2525, 0.3416], ["Ge", 0.7467, 0.0014, 0.3385], ["Si", 0.5087, 0.7555, 0.3355], ["Ge", 0.7452, 0.4968, 0.3387], ["Si", 0.1223, 0.125, 0.2951], ["Ge", 0.3778, 0.375, 0.2951], ["Si", 0.1223, 0.625, 0.2951], ["Ge", 0.3778, 0.875, 0.2951], ["Si", 0.6223, 0.125, 0.2951], ["Ge", 0.8778, 0.375, 0.2951], ["Si", 0.6223, 0.625, 0.2951], ["Ge", 0.8778, 0.875, 0.2951], ["Si", 0.0027, 0.0, 0.2529], ["Ge", 0.2472, 0.25, 0.2529], ["Si", 0.0027, 0.5, 0.2529], ["Ge", 0.2472, 0.75, 0.2529], ["Si", 0.5027, 0.0, 0.2529], ["Ge", 0.7472, 0.25, 0.2529], ["Si", 0.5027, 0.5, 0.2529], ["Ge", 0.7472, 0.75, 0.2529], ["Si", 0.1223, 0.375, 0.2108], ["Ge", 0.3778, 0.125, 0.2108], ["Si", 0.1223, 0.875, 0.2108], ["Ge", 0.3778, 0.625, 0.2108], ["Si", 0.6223, 0.375, 0.2108], ["Ge", 0.8778, 0.125, 0.2108], ["Si", 0.6223, 0.875, 0.2108], ["Ge", 0.8778, 0.625, 0.2108], ["Si", 0.0027, 0.25, 0.1686], ["Ge", 0.2472, 0.0, 0.1686], ["Si", 0.0027, 0.75, 0.1686], ["Ge", 0.2472, 0.5, 0.1686], ["Si", 0.5027, 0.25, 0.1686], ["Ge", 0.7472, 0.0, 0.1686], ["Si", 0.5027, 0.75, 0.1686], ["Ge", 0.7472, 0.5, 0.1686], ["Si", 0.1223, 0.125, 0.1265], ["Ge", 0.3778, 0.375, 0.1265], ["Si", 0.1223, 0.625, 0.1265], ["Ge", 0.3778, 0.875, 0.1265], ["Si", 0.6223, 0.125, 0.1265], ["Ge", 0.8778, 0.375, 0.1265], ["Si", 0.6223, 0.625, 0.1265], ["Ge", 0.8778, 0.875, 0.1265], ["Si", 0.9985, 0.004, 0.0848], ["Ge", 0.2522, 0.2494, 0.0861], ["Si", 0.0057, 0.4977, 0.0827], ["Ge", 0.2521, 0.7454, 0.0824], ["Si", 0.5058, 0.0003, 0.0817], ["Ge", 0.7526, 0.243, 0.0835], ["Si", 0.5037, 0.5014, 0.0845], ["Ge", 0.7498, 0.7469, 0.0828], ["Si", 0.1306, 0.3673, 0.0427], ["Ge", 0.3929, 0.1461, 0.0424], ["Si", 0.1199, 0.8773, 0.0448], ["Ge", 0.3889, 0.6233, 0.0392], ["Si", 0.6316, 0.3796, 0.0448], ["Ge", 0.9018, 0.1433, 0.0392], ["Si", 0.6256, 0.8699, 0.0384], ["Ge", 0.8799, 0.6188, 0.0392], ["Si", 0.1027, 0.258, 0.9813], ["Ge", 0.2456, 0.0227, 0.0098], ["Si", 0.9888, 0.7678, 0.9999], ["Ge", 0.2845, 0.4609, 0.9933], ["Si", 0.5092, 0.2811, 0.9961], ["Ge", 0.7801, 0.9885, 0.0022], ["Si", 0.5379, 0.7186, 0.9936], ["Ge", 0.7475, 0.4941, 0.9955], ["Si", 0.2824, 0.4035, 0.5523], ["Si", 0.6751, 0.1915, 0.6071], ["La", 0.8276, 0.8008, 0.6742], ["O", 0.4989, 0.9527, 0.7776], ["Si", 0.8897, 0.3437, 0.6368], ["O", 0.0763, 0.7407, 0.7577], ["O", 0.345, 0.9706, 0.9027], ["O", 0.6743, 0.1398, 0.8796], ["O", 0.272, 0.8404, 0.5816], ["O", 0.5752, 0.2091, 0.96], ["O", 0.8868, 0.8678, 0.9859], ["O", 0.4046, 0.3234, 0.5457], ["Si", 0.0633, 0.1945, 0.8643], ["La", 0.456, 0.5586, 0.9092], ["La", 0.6714, 0.4707, 0.6852], ["La", 0.9038, 0.229, 0.7721], ["Si", 0.6987, 0.209, 0.838], ["O", 0.2541, 0.6867, 0.4638], ["O", 0.7884, 0.1887, 0.4688], ["O", 0.98, 0.2951, 0.9587], ["Si", 0.7041, 0.6803, 0.7497], ["O", 0.8155, 0.2946, 0.8388], ["Si", 0.4797, 0.2048, 0.6765], ["O", 0.1874, 0.392, 0.7063], ["Si", 0.5069, 0.4222, 0.8307], ["O", 0.7485, 0.684, 0.7958], ["O", 0.0332, 0.5932, 0.8586], ["O", 0.1189, 0.1559, 0.7019], ["La", 0.1746, 0.708, 0.8274], ["O", 0.0551, 0.2036, 0.8146], ["O", 0.8332, 0.6738, 0.6042], ["O", 0.5423, 0.9121, 0.8538], ["O", 0.1682, 0.3141, 0.5441], ["O", 0.5869, 0.4285, 0.4834], ["La", 0.2634, 0.7883, 0.9402], ["Si", 0.9192, 0.0792, 0.6248], ["O", 0.5301, 0.0225, 0.4704], ["O", 0.2125, 0.0781, 0.5326], ["O", 0.9792, 0.9938, 0.5925], ["O", 0.1367, 0.9117, 0.7049], ["O", 0.7521, 0.0232, 0.9497], ["O", 0.4177, 0.9115, 0.6416], ["O", 0.4295, 0.3933, 0.9769], ["Si", 0.2398, 0.9786, 0.87], ["O", 0.3176, 0.677, 0.8801], ["O", 0.3456, 0.9396, 0.98], ["O", 0.0674, 0.6648, 0.5896], ["O", 0.749, 0.3199, 0.6187], ["O", 0.6054, 0.5401, 0.6207], ["Si", 0.7861, 0.6536, 0.5567], ["O", 0.7134, 0.1234, 0.7976], ["O", 0.9343, 0.4333, 0.7772], ["O", 0.4438, 0.4203, 0.7859], ["O", 0.828, 0.0097, 0.5192], ["La", 0.6067, 0.4254, 0.5519], ["Si", 0.4109, 0.8682, 0.5952], ["O", 0.5887, 0.2996, 0.8257], ["O", 0.3926, 0.4064, 0.8615], ["O", 0.9992, 0.1817, 0.5125], ["O", 0.3901, 0.5002, 0.4458], ["O", 0.5504, 0.1951, 0.6334], ["O", 0.9593, 0.0347, 0.7465], ["O", 0.7691, 0.084, 0.6202], ["O", 0.2132, 0.5368, 0.7827], ["O", 0.833, 0.8588, 0.8636], ["Si", 0.4416, 0.9693, 0.823], ["O", 0.961, 0.2202, 0.6264], ["O", 0.5822, 0.6061, 0.7387], ["O", 0.6595, 0.718, 0.5485], ["O", 0.9721, 0.6518, 0.6633], ["O", 0.8677, 0.3727, 0.6844], ["Si", 0.2667, 0.5429, 0.4704], ["Si", 0.9621, 0.6079, 0.6166], ["O", 0.4859, 0.9467, 0.5615], ["O", 0.6023, 0.6326, 0.4392], ["O", 0.1352, 0.8815, 0.8821], ["La", 0.2536, 0.6499, 0.623], ["O", 0.6296, 0.6091, 0.981], ["Si", 0.2308, 0.2528, 0.7084], ["O", 0.5916, 0.5245, 0.8499], ["O", 0.4411, 0.6312, 0.6685], ["O", 0.0431, 0.8151, 0.4835], ["O", 0.1443, 0.4811, 0.4518], ["La", 0.8395, 0.5188, 0.8383], ["O", 0.9679, 0.0285, 0.4562], ["O", 0.4618, 0.7244, 0.5967], ["O", 0.9506, 0.5968, 0.4667], ["O", 0.1942, 0.6683, 0.6938], ["O", 0.1862, 0.1127, 0.8682], ["O", 0.6348, 0.7593, 0.6548], ["O", 0.9474, 0.0144, 0.6693], ["La", 0.0263, 0.5383, 0.727], ["O", 0.6962, 0.8231, 0.7347], ["O", 0.2818, 0.5105, 0.5176], ["La", 0.7185, 0.898, 0.812], ["Si", 0.541, 0.6656, 0.6337], ["O", 0.9546, 0.1328, 0.8891], ["La", 0.5404, 0.0152, 0.9217], ["O", 0.0482, 0.7283, 0.9568], ["La", 0.4269, 0.125, 0.5279], ["O", 0.5328, 0.3216, 0.7017], ["O", 0.4866, 0.7608, 0.9493], ["La", 0.0901, 0.884, 0.5478], ["O", 0.6316, 0.2004, 0.5608], ["La", 0.6658, 0.8941, 0.515], ["La", 0.3641, 0.55, 0.7336], ["O", 0.8006, 0.7832, 0.4611], ["Si", 0.0459, 0.0288, 0.7083], ["O", 0.1018, 0.3317, 0.8755], ["La", 0.4864, 0.8739, 0.7072], ["O", 0.3756, 0.8783, 0.4366], ["O", 0.2042, 0.3434, 0.9591], ["O", 0.2684, 0.5663, 0.9524], ["O", 0.2164, 0.225, 0.4721], ["O", 0.1381, 0.1145, 0.9793], ["Si", 0.1797, 0.7819, 0.7259], ["O", 0.787, 0.5146, 0.5463], ["O", 0.8033, 0.6234, 0.7176], ["Si", 0.9279, 0.7321, 0.4832], ["O", 0.2828, 0.4691, 0.5953], ["O", 0.5098, 0.0875, 0.7037], ["O", 0.4286, 0.1128, 0.8297], ["Si", 0.892, 0.1054, 0.4901], ["La", 0.0542, 0.4909, 0.9211], ["La", 0.4939, 0.1859, 0.769], ["O", 0.9505, 0.4603, 0.6153], ["O", 0.2892, 0.2314, 0.7532], ["O", 0.3165, 0.785, 0.744], ["La", 0.9349, 0.9288, 0.9124], ["O", 0.2996, 0.9202, 0.8276], ["O", 0.3341, 0.2234, 0.6732], ["O", 0.8855, 0.7347, 0.5312], ["Si", 0.1442, 0.1979, 0.5152], ["La", 0.2298, 0.3544, 0.8151], ["O", 0.8565, 0.4525, 0.904], ["O", 0.9166, 0.3757, 0.4411], ["La", 0.7989, 0.2645, 0.9273]]}, "structure_after_r2scan": {"lattice_angstrom": [[11.106, 0.0, 0.0], [0.0, 11.106, 0.0], [0.0, 0.0, 32.935]], "sites_fractional": [["Si", 0.0359, 0.0556, 0.413], ["Ge", 0.1924, 0.211, 0.4157], ["Si", 0.9896, 0.5041, 0.4338], ["Ge", 0.2599, 0.7845, 0.4203], ["Si", 0.4717, 0.986, 0.4271], ["Ge", 0.792, 0.2824, 0.421], ["Si", 0.5355, 0.5001, 0.4383], ["Ge", 0.723, 0.7274, 0.4177], ["Si", 0.1053, 0.3786, 0.3789], ["Ge", 0.3756, 0.1305, 0.3833], ["Si", 0.1134, 0.8856, 0.3803], ["Ge", 0.3572, 0.6364, 0.3766], ["Si", 0.6219, 0.3814, 0.3845], ["Ge", 0.8797, 0.1365, 0.3737], ["Si", 0.6127, 0.8814, 0.3827], ["Ge", 0.8842, 0.6192, 0.3806], ["Si", 0.0057, 0.2554, 0.3331], ["Ge", 0.2504, 0.0025, 0.338], ["Si", 0.0011, 0.7509, 0.3382], ["Ge", 0.2399, 0.492, 0.3374], ["Si", 0.5041, 0.252, 0.3402], ["Ge", 0.7437, 0.9996, 0.3383], ["Si", 0.5059, 0.7504, 0.3381], ["Ge", 0.7481, 0.499, 0.3384], ["Si", 0.1223, 0.125, 0.2951], ["Ge", 0.3778, 0.375, 0.2951], ["Si", 0.1223, 0.625, 0.2951], ["Ge", 0.3778, 0.875, 0.2951], ["Si", 0.6223, 0.125, 0.2951], ["Ge", 0.8778, 0.375, 0.2951], ["Si", 0.6223, 0.625, 0.2951], ["Ge", 0.8778, 0.875, 0.2951], ["Si", 0.0027, 0.0, 0.2529], ["Ge", 0.2472, 0.25, 0.2529], ["Si", 0.0027, 0.5, 0.2529], ["Ge", 0.2472, 0.75, 0.2529], ["Si", 0.5027, 0.0, 0.2529], ["Ge", 0.7472, 0.25, 0.2529], ["Si", 0.5027, 0.5, 0.2529], ["Ge", 0.7472, 0.75, 0.2529], ["Si", 0.1223, 0.375, 0.2108], ["Ge", 0.3778, 0.125, 0.2108], ["Si", 0.1223, 0.875, 0.2108], ["Ge", 0.3778, 0.625, 0.2108], ["Si", 0.6223, 0.375, 0.2108], ["Ge", 0.8778, 0.125, 0.2108], ["Si", 0.6223, 0.875, 0.2108], ["Ge", 0.8778, 0.625, 0.2108], ["Si", 0.0027, 0.25, 0.1686], ["Ge", 0.2472, 0.0, 0.1686], ["Si", 0.0027, 0.75, 0.1686], ["Ge", 0.2472, 0.5, 0.1686], ["Si", 0.5027, 0.25, 0.1686], ["Ge", 0.7472, 0.0, 0.1686], ["Si", 0.5027, 0.75, 0.1686], ["Ge", 0.7472, 0.5, 0.1686], ["Si", 0.1223, 0.125, 0.1265], ["Ge", 0.3778, 0.375, 0.1265], ["Si", 0.1223, 0.625, 0.1265], ["Ge", 0.3778, 0.875, 0.1265], ["Si", 0.6223, 0.125, 0.1265], ["Ge", 0.8778, 0.375, 0.1265], ["Si", 0.6223, 0.625, 0.1265], ["Ge", 0.8778, 0.875, 0.1265], ["Si", 0.9988, 0.0036, 0.0845], ["Ge", 0.2485, 0.2512, 0.0866], ["Si", 0.0019, 0.4993, 0.0836], ["Ge", 0.2492, 0.7467, 0.0828], ["Si", 0.5023, 0.0019, 0.0821], ["Ge", 0.7502, 0.2466, 0.0842], ["Si", 0.5015, 0.5019, 0.0847], ["Ge", 0.7453, 0.7503, 0.0833], ["Si", 0.1178, 0.363, 0.0444], ["Ge", 0.3872, 0.146, 0.0427], ["Si", 0.1198, 0.8767, 0.0437], ["Ge", 0.3811, 0.6193, 0.0394], ["Si", 0.6252, 0.3762, 0.045], ["Ge", 0.8944, 0.1424, 0.0402], ["Si", 0.618, 0.8698, 0.0383], ["Ge", 0.8771, 0.6222, 0.0409], ["Si", 0.0929, 0.257, 0.9822], ["Ge", 0.2448, 0.0215, 0.0085], ["Si", 0.9829, 0.769, 0.0008], ["Ge", 0.2731, 0.4562, 0.9933], ["Si", 0.501, 0.2786, 0.9968], ["Ge", 0.7721, 0.9865, 0.0022], ["Si", 0.5286, 0.7166, 0.9939], ["Ge", 0.7414, 0.4989, 0.9986], ["Si", 0.2907, 0.4118, 0.5475], ["Si", 0.6328, 0.1586, 0.6049], ["La", 0.7974, 0.7738, 0.6663], ["O", 0.4679, 0.9516, 0.7734], ["Si", 0.8415, 0.3113, 0.6344], ["O", 0.0513, 0.7138, 0.7586], ["O", 0.3213, 0.9584, 0.9006], ["O", 0.6453, 0.1343, 0.8807], ["O", 0.2298, 0.8367, 0.5798], ["O", 0.5666, 0.2043, 0.9611], ["O", 0.8814, 0.8684, 0.9865], ["O", 0.4061, 0.3198, 0.5453], ["Si", 0.0405, 0.1828, 0.8649], ["La", 0.4363, 0.5481, 0.9085], ["La", 0.6285, 0.4641, 0.6778], ["La", 0.8805, 0.2093, 0.7727], ["Si", 0.6767, 0.1946, 0.8381], ["O", 0.2493, 0.6984, 0.4658], ["O", 0.7786, 0.192, 0.4673], ["O", 0.9682, 0.2906, 0.9599], ["Si", 0.6715, 0.6645, 0.7453], ["O", 0.7962, 0.2763, 0.8406], ["Si", 0.4367, 0.1891, 0.6704], ["O", 0.1406, 0.3699, 0.7019], ["Si", 0.4912, 0.4092, 0.8291], ["O", 0.7149, 0.6663, 0.7918], ["O", 0.0077, 0.5861, 0.858], ["O", 0.0878, 0.1308, 0.7039], ["La", 0.1571, 0.685, 0.8257], ["O", 0.0332, 0.1913, 0.8152], ["O", 0.8101, 0.6498, 0.6015], ["O", 0.5097, 0.929, 0.8497], ["O", 0.1702, 0.3304, 0.5415], ["O", 0.5548, 0.4253, 0.4785], ["La", 0.2485, 0.7834, 0.9399], ["Si", 0.8722, 0.0477, 0.6297], ["O", 0.5206, 0.0339, 0.4709], ["O", 0.172, 0.0923, 0.5323], ["O", 0.9237, 0.9443, 0.6015], ["O", 0.0985, 0.886, 0.7047], ["O", 0.7384, 0.0158, 0.9497], ["O", 0.3766, 0.8904, 0.6407], ["O", 0.4218, 0.3911, 0.9776], ["Si", 0.2134, 0.9657, 0.8686], ["O", 0.2986, 0.6657, 0.88], ["O", 0.3451, 0.9437, 0.9766], ["O", 0.0425, 0.6044, 0.5862], ["O", 0.7047, 0.2889, 0.6129], ["O", 0.5735, 0.5282, 0.6107], ["Si", 0.7614, 0.6828, 0.5554], ["O", 0.6898, 0.1074, 0.7979], ["O", 0.8929, 0.4168, 0.775], ["O", 0.4298, 0.4064, 0.7841], ["O", 0.8546, 0.0351, 0.5231], ["La", 0.6065, 0.4089, 0.5463], ["Si", 0.371, 0.8606, 0.5928], ["O", 0.5717, 0.2866, 0.823], ["O", 0.3791, 0.3924, 0.8608], ["O", 0.9857, 0.232, 0.5073], ["O", 0.3821, 0.5297, 0.4314], ["O", 0.5017, 0.1724, 0.6261], ["O", 0.9384, 0.0124, 0.7526], ["O", 0.7217, 0.0551, 0.6247], ["O", 0.1952, 0.5064, 0.7831], ["O", 0.786, 0.8478, 0.8638], ["Si", 0.4073, 0.9769, 0.8179], ["O", 0.9162, 0.1877, 0.6258], ["O", 0.5476, 0.5923, 0.7342], ["O", 0.6647, 0.7883, 0.5596], ["O", 0.9422, 0.6127, 0.6595], ["O", 0.8151, 0.3458, 0.6809], ["Si", 0.2624, 0.5539, 0.465], ["Si", 0.9308, 0.5678, 0.6129], ["O", 0.4392, 0.9499, 0.5611], ["O", 0.5998, 0.6319, 0.4353], ["O", 0.1105, 0.868, 0.8811], ["La", 0.2158, 0.6455, 0.6208], ["O", 0.6265, 0.6112, 0.9825], ["Si", 0.1951, 0.235, 0.705], ["O", 0.5763, 0.5101, 0.8491], ["O", 0.4094, 0.6063, 0.6617], ["O", 0.0279, 0.8215, 0.4821], ["O", 0.1355, 0.4967, 0.4496], ["La", 0.8142, 0.5044, 0.8367], ["O", 0.9809, 0.052, 0.4588], ["O", 0.4281, 0.7199, 0.5909], ["O", 0.9384, 0.5995, 0.4686], ["O", 0.1629, 0.6467, 0.6931], ["O", 0.1639, 0.1017, 0.8687], ["O", 0.6016, 0.7337, 0.6508], ["O", 0.9019, 0.998, 0.676], ["La", 0.9915, 0.5173, 0.7251], ["O", 0.6633, 0.8074, 0.7307], ["O", 0.3042, 0.4999, 0.5073], ["La", 0.682, 0.8815, 0.8086], ["Si", 0.5043, 0.6498, 0.6262], ["O", 0.9344, 0.1176, 0.8901], ["La", 0.5175, 0.004, 0.9224], ["O", 0.0371, 0.7231, 0.9575], ["La", 0.3892, 0.1195, 0.5258], ["O", 0.4916, 0.3093, 0.6939], ["O", 0.4755, 0.7538, 0.9492], ["La", 0.0537, 0.9074, 0.5456], ["O", 0.6108, 0.147, 0.5567], ["La", 0.6652, 0.9508, 0.522], ["La", 0.3313, 0.5228, 0.7305], ["O", 0.7865, 0.7883, 0.4644], ["Si", 0.0124, 0.0054, 0.7116], ["O", 0.0812, 0.3192, 0.8761], ["La", 0.4542, 0.8573, 0.7044], ["O", 0.363, 0.8938, 0.4391], ["O", 0.1933, 0.3432, 0.9593], ["O", 0.2584, 0.5656, 0.9535], ["O", 0.2144, 0.23, 0.4713], ["O", 0.1331, 0.1154, 0.981], ["Si", 0.1497, 0.759, 0.7255], ["O", 0.7218, 0.5636, 0.5327], ["O", 0.77, 0.6057, 0.7135], ["Si", 0.9147, 0.735, 0.4844], ["O", 0.2907, 0.4865, 0.5881], ["O", 0.4737, 0.076, 0.6988], ["O", 0.3829, 0.1216, 0.8196], ["Si", 0.895, 0.1303, 0.4892], ["La", 0.0341, 0.4824, 0.9198], ["La", 0.4821, 0.1818, 0.7621], ["O", 0.8953, 0.4246, 0.6096], ["O", 0.2707, 0.2289, 0.7474], ["O", 0.2876, 0.765, 0.7426], ["La", 0.9058, 0.9087, 0.9096], ["O", 0.2714, 0.9163, 0.8251], ["O", 0.291, 0.2049, 0.6675], ["O", 0.8814, 0.7413, 0.5331], ["Si", 0.1297, 0.2208, 0.5126], ["La", 0.2245, 0.3165, 0.8154], ["O", 0.8361, 0.4413, 0.904], ["O", 0.9031, 0.3854, 0.4405], ["La", 0.7847, 0.2495, 0.9262]]}, "definitions": "The barrier for holes is the channel's valence edge less the insulator's, and that for electrons is the insulator's conduction edge less the channel's. By our own rule, the glass's valence edge passes over one filled level for every 20 anions, which in oxides usually puts it 0.2 to 0.7 eV under the highest, and with nitrogen can put it further. Its conduction edge passes over up to as many empty levels that are spread over fewer than ten atoms.", "run_times": ["r²SCAN and HSE06 on the channel's crystal in our DFT code (8 atoms): 40 s on 16 vCPUs (AMD EPYC).", "melt, quench and vibrations of the glass with PET-MAD, 6 runs (99 atoms): 2,179 to 2,580 s each on 4 vCPUs (AMD EPYC).", "r²SCAN relaxation of the glass in our DFT code, 6 runs (99 atoms): 121 to 336 s each on 16 vCPUs (AMD EPYC, Intel Xeon).", "levels of the glass in our DFT code, once with HSE06 and twice with dielectric-dependent PBE0, 6 runs (99 atoms): 197 to 767 s each on 16 vCPUs (AMD EPYC, Intel Xeon).", "melt and quench of the insulator on the channel with PET-MAD, 10 runs (225 atoms): 513 to 2,473 s each on 16 vCPUs (AMD EPYC, Intel Xeon).", "r²SCAN relaxation of the stack in our DFT code, 10 runs (225 atoms): 178 to 400 s each on 16 vCPUs (AMD EPYC, Intel Xeon)."]}